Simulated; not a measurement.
{"title": "CF₃I breaking its C–I bond, on bare anatase TiO₂(001)", "sort": "an etchant's dissociation", "process": "chemical etching, by neutral molecules or atoms in a vacuum, with no ions, light or solvent", "equation": "the surface + CF₃I(g) → CF₃ (on 1 O and 1 Ti) + I (on 1 Ti), with the surface's Ti91–O101 parted", "notation": "A star marks an atom that is bound to the rest of the solid, a dot a dangling bond, and (g) one molecule or atom in the gas.", "surface": "bare anatase TiO₂(001).", "molecules": ["CF₃I, trifluoroiodomethane"], "series": [{"series": "A molecule breaks one of its bonds on a bare surface (the surface: bare anatase TiO₂(001))", "what_changes": "the etchant", "here": "CF₃I"}, {"series": "A molecule breaks one of its bonds on a bare surface (the etchant: CF₃I)", "what_changes": "the surface and its site", "here": "bare anatase TiO₂(001)"}], "method": {"slab": "The slab was cut from the bulk crystal, with 4 trilayers, of which the lowest 2 are held. Its back is bare and relaxed. For this record DFT relaxed all but the 54 held atoms of the slab's 108 (Ti₃₆O₇₂), in a periodic cell of 11.33 by 11.33 Å at 90° (1.28 nm²) that is 25 Å high.", "dft": "Plane-wave PAW DFT, with a cutoff of 570 eV (around which the plane waves fade out), a 2×2 mesh of k-points shifted from Γ by 0.5 and 0.5 of a step, Gaussian smearing of 0.01 eV and a dipole correction. Each gas is one molecule in a box, at the same cutoff. Structures were converged on r²SCAN+rVV10's own forces, to 0.03 eV/Å unless a doubt says otherwise, by our optimiser, in which a learned potential only chooses the next point. Each energy is then a single point with a search for lower electronic states, magnetic ones included. The values in HSE06-D3(BJ), rev-vdW-DF2, RPBE and ωB97M-V are such single points on r²SCAN+rVV10's structures, and not those methods' own minima or saddles. RPBE has no dispersion term, so can put a state that dispersion binds, as it does a large adsorbed molecule, far too high.", "search": "Paths were searched with the potential PET-MAD (PET-MAD-S 1.6, learned from r²SCAN without spin), with D3(BJ) added. From 2 choices of reacting atoms it relaxed 112 poses with the bonds half made, tried to climb from 19 of them to saddles, and drove the bonds from 10 other starts, and found 13 paths, repeats included. 3 of the lowest paths were then tried in DFT. The record gives one that runs downhill from the gas if there is one, and otherwise the lowest, preferring those without side reactions. Each saddle has a negative curvature in DFT, and was followed down on both sides. A lower path, or another reaction altogether, may exist. Any barrier between the gas and the path's start wasn't searched for in DFT. Beside those counts, a second search from 37 new starts, with another learned potential, offered DFT no further path. The lowest product was sought from poses of the whole gas, and then by 640 relaxations in another learned potential, with the fragments set down at random sites or as in like cases' products. DFT relaxed 8 of the forms that those searches gave. The times that are listed leave out those searches' runs on the potentials.", "zero_point_terms": "They are harmonic, from the vibrations of 12 atoms at and around the reacting bonds, with all the others held.", "warnings": "The optimiser's points go through the program's interface for dynamics, which can warn of a trajectory's energy whenever the search jumps to an unrelated structure. A real change of electronic state at a given structure shows against its single point, and is then listed as a doubt."}, "known_errors": ["This sort of step hasn't been checked against measurements. Where 17 saddles from the same search were set against experiments, mostly for small molecules on silicon and metals, r²SCAN+rVV10's energy from the gas was off by 0.38 eV on average (70% of their mean size), and too low in 16.", "In a random 44 steps with a whole barrier, a harder search from another seed moved that by a mean 0.04 eV (3%), and lowered no highest saddle by over 0.05 eV, but in two it found only a barrier 0.3 or 0.5 eV (5 or 48%) higher. Of eight with a partial or stray path, it lowered one by 1.05 eV (75% of those barriers' mean). Of 11 with no barrier, it gave a saddle in one. ", "Energies are electronic ones, extrapolated to no smearing, with no zero-point, thermal or entropy terms and no spin–orbit coupling. They hold for this slab and coverage, and the slab's size wasn't varied for this case.", "The usual search tries only some starts, at nearby pairs of sites, so for a dissociation it can miss a much easier route, such as an attack from another side or by a farther atom."], "doubts": ["This slab is the plain cut, which leaves out any reconstruction of the real clean face. An adsorbate can open its strained Ti–O–Ti bridges."], "reacting_bonds": {"mechanism_searched": "One C–I bond parts. The halves were drawn towards open atoms of the surface, but are free to end anywhere, or to part further.", "site_and_mechanism": "with I drawn to Ti and C to O", "bonds_to_break": ["I113–C109"], "pairs_that_the_search_drew_together": ["Ti91–I113", "O101–C109"]}, "outcome": "One saddle was found on the path. At another site the product's fragments didn't hold, but parted further as DFT relaxed them, for a reaction energy of -3.14 eV in r²SCAN+rVV10.", "values": [{"quantity": "barrier", "definition": "The energy of the saddle less that of the adsorbed complex. The path itself starts 0.34 eV above the latter, and no barrier between those two was calculated.", "eV": {"r²SCAN+rVV10": 1.78, "HSE06-D3(BJ)": 2.03, "rev-vdW-DF2": 1.76, "RPBE": 1.89, "ωB97M-V": 2.14}, "agreement": "The slab's 4 methods with dispersion span 0.38 eV, or 21% of r²SCAN+rVV10's value.", "zero_point_term_to_add_eV": {"r²SCAN+rVV10": -0.02}}, {"quantity": "saddle's energy from the gas", "definition": "The energy of the saddle less that of the reactants apart. It's negative where the saddle lies below the gas's level.", "eV": {"r²SCAN+rVV10": 0.91, "HSE06-D3(BJ)": 0.97, "rev-vdW-DF2": 1.0, "RPBE": 1.59, "ωB97M-V": 1.36}, "agreement": "The slab's 4 methods with dispersion agree on the sign, and span 0.45 eV, or 49% of r²SCAN+rVV10's value. RPBE, without dispersion, has the same sign as r²SCAN+rVV10.", "zero_point_term_to_add_eV": {"r²SCAN+rVV10": 0.0}}, {"quantity": "reverse barrier", "definition": "The energy of the saddle less that of the path's end.", "eV": {"r²SCAN+rVV10": 3.62, "HSE06-D3(BJ)": 3.83, "rev-vdW-DF2": 3.21, "RPBE": 2.98, "ωB97M-V": 3.99}, "agreement": "The slab's 4 methods with dispersion span 0.78 eV, or 22% of r²SCAN+rVV10's value.", "zero_point_term_to_add_eV": {"r²SCAN+rVV10": -0.07}}, {"quantity": "adsorption energy", "definition": "The energy of the adsorbed complex less that of the reactants apart. It's negative where the gas binds, before it reacts. Only places near the reacting sites were searched.", "eV": {"r²SCAN+rVV10": -0.86, "HSE06-D3(BJ)": -1.07, "rev-vdW-DF2": -0.76, "RPBE": -0.3, "ωB97M-V": -0.78}, "agreement": "The slab's 4 methods with dispersion agree on the sign, and span 0.31 eV, or 36% of r²SCAN+rVV10's value. RPBE, without dispersion, has the same sign as r²SCAN+rVV10.", "zero_point_term_to_add_eV": {"r²SCAN+rVV10": 0.02}}, {"quantity": "reaction energy", "definition": "The energy of the path's end less that of the reactants apart. It's negative where the step releases energy. The product is the minimum in which this path ends, and may not be the lowest.", "eV": {"r²SCAN+rVV10": -2.71, "HSE06-D3(BJ)": -2.87, "rev-vdW-DF2": -2.22, "RPBE": -1.39, "ωB97M-V": -2.63}, "agreement": "The slab's 4 methods with dispersion agree on the sign, and span 0.65 eV, or 24% of r²SCAN+rVV10's value. RPBE, without dispersion, has the same sign as r²SCAN+rVV10.", "zero_point_term_to_add_eV": {"r²SCAN+rVV10": 0.07}}], "rate_constants": {"about": "log₁₀ of rates in s⁻¹ over one saddle at one site, by harmonic transition-state theory. Each takes its method's energies, and r²SCAN+rVV10's quantum vibrations of the atoms that the zero-point terms cover, with those under 50 cm⁻¹ raised to that. The spread is that of the methods with dispersion. It isn't the whole error, since tunnelling, other paths, anharmonic motion and the other atoms' entropy are left out. None is given where a barrier is too low for the theory, or from a molecule that the method binds by under 3kT. They haven't been checked against measurements, and aren't rates of growth or etching.", "tables": [{"of": "From the gas over the saddle. It's for a free site and an ideal gas at 1 Torr, and holds while adsorbed molecules mostly desorb again. None is given where they would mostly fill the site.", "rates": [{"celsius": 250, "log10_per_second": {"r²SCAN+rVV10": -7.9, "HSE06-D3(BJ)": -8.4, "rev-vdW-DF2": -8.7, "RPBE": -14.4, "ωB97M-V": -12.2}, "spread_in_decades": 4.3}, {"celsius": 600, "log10_per_second": {"r²SCAN+rVV10": -4.0, "HSE06-D3(BJ)": -4.3, "rev-vdW-DF2": -4.4, "RPBE": -7.8, "ωB97M-V": -6.5}, "spread_in_decades": 2.5}]}, {"of": "From the adsorbed complex over the saddle. The molecule can desorb instead, so this doesn't rank gases by how readily they react.", "rates": [{"celsius": 25, "log10_per_second": {"r²SCAN+rVV10": -17.2, "HSE06-D3(BJ)": -21.6, "rev-vdW-DF2": -16.8, "RPBE": -19.1, "ωB97M-V": -23.4}, "spread_in_decades": 6.6}, {"celsius": 250, "log10_per_second": {"r²SCAN+rVV10": -4.4, "HSE06-D3(BJ)": -6.8, "rev-vdW-DF2": -4.1, "RPBE": -5.4, "ωB97M-V": -7.9}, "spread_in_decades": 3.8}, {"celsius": 600, "log10_per_second": {"r²SCAN+rVV10": 2.5, "HSE06-D3(BJ)": 1.0, "rev-vdW-DF2": 2.6, "RPBE": 1.8, "ωB97M-V": 0.4}, "spread_in_decades": 2.2}]}, {"of": "Backwards from the path's end over the saddle.", "rates": [{"celsius": 25, "log10_per_second": {"r²SCAN+rVV10": -47.0, "HSE06-D3(BJ)": -50.5, "rev-vdW-DF2": -40.0, "RPBE": -36.0, "ωB97M-V": -53.2}, "spread_in_decades": 13.2}, {"celsius": 250, "log10_per_second": {"r²SCAN+rVV10": -20.9, "HSE06-D3(BJ)": -22.9, "rev-vdW-DF2": -16.9, "RPBE": -14.6, "ωB97M-V": -24.4}, "spread_in_decades": 7.5}, {"celsius": 600, "log10_per_second": {"r²SCAN+rVV10": -6.9, "HSE06-D3(BJ)": -8.1, "rev-vdW-DF2": -4.6, "RPBE": -3.2, "ωB97M-V": -9.1}, "spread_in_decades": 4.5}]}]}, "notes": ["A separate search over sites and conformers found no product of this equation alone that lies more than 0.05 eV below this path's."], "states": {"about": "All of these are r²SCAN+rVV10's, unless a key names another method. An atom's number is its place in the cell, and a bonded neighbour is any atom within about 1.3 times the sum of the covalent radii, which at a saddle can be a mere contact. Energies count from the surface before the step, with any arriving gas far away. An imaginary wavenumber is from DFT's curvature along a direction that the optimiser's model gave, so its size is a lower limit. Stiff vibrations are the harmonic ones above 1300 cm⁻¹, of the atoms around the reacting bonds alone. A slab's gap and edges are those of the whole thin slab at its k-points, surface states and underside included, so they aren't the material's own. Those points omit Γ, so they can overstate even the slab's gap, and serve only to compare states. Where a molecule has no bound empty level, its LUMO is a state of its box. The dipole is the whole cell's, and is positive where its positive end is on top.", "in_order": [{"state": "the surface before the step", "is": "a minimum", "bonded_neighbours_Å": {"Ti91": "O100 1.74, O73 1.92, O88 1.94, O82 1.94, O101 2.19", "O101": "Ti92 1.74, Ti91 2.19"}, "bader_charges_e": {"Ti91": 2.29, "O101": -1.1}, "gap_eV": {"r²SCAN+rVV10": 2.63, "HSE06-D3(BJ)": 3.79}, "band_edges_from_the_vacuum_eV": {"r²SCAN+rVV10": {"highest_filled": -6.86, "lowest_empty": -4.22}, "HSE06-D3(BJ)": {"highest_filled": -7.54, "lowest_empty": -3.76}}, "dipole_e_Å": -0.01}, {"state": "the arriving gas", "is": "a molecule of CIF₃", "lengths_Å": {"I113–C109": 2.16}, "bonded_neighbours_Å": {"C109": "F112 1.33, F111 1.33, F110 1.33, I113 2.16", "I113": "C109 2.16"}, "bader_charges_e": {"C109": 1.86, "I113": 0.13}, "homo_lumo_gap_eV": {"r²SCAN+rVV10": 4.68, "HSE06-D3(BJ)": 5.56}}, {"state": "the adsorbed complex", "is": "a minimum off the path, the lowest that was found with the gas whole, which may lie at another site", "energy_eV": -0.86, "lengths_Å": {"I113–C109": 2.21, "I113–Ti91": 2.9, "I113–O101": 2.48}, "bonded_neighbours_Å": {"Ti91": "O100 1.73, O82 1.90, O88 1.90, O73 1.94, I113 2.90", "O101": "Ti92 1.67, I113 2.48", "C109": "F111 1.33, F112 1.33, F110 1.34, I113 2.21", "I113": "C109 2.21, O101 2.48, Ti91 2.90"}, "bader_charges_e": {"Ti91": 2.23, "O101": -1.01, "C109": 1.78, "I113": 0.27, "sum over the atoms from the gas": 0.05}, "gap_eV": {"r²SCAN+rVV10": 2.64, "HSE06-D3(BJ)": 3.77}, "dipole_e_Å": -0.23, "other_bonds_since_the_reactants": "O101–I113 formed, and Ti91–O101 parted"}, {"state": "the path's start", "is": "a minimum", "energy_eV": -0.53, "lengths_Å": {"I113–C109": 2.18, "Ti91–I113": 3.02, "O101–C109": 3.22}}, {"state": "the saddle", "is": "a saddle", "energy_eV": 0.91, "lengths_Å": {"I113–C109": 2.76, "Ti91–I113": 2.79, "O101–C109": 2.02}, "imaginary_wavenumber_per_cm": 301, "bonded_neighbours_Å": {"Ti91": "O100 1.73, O88 1.91, O82 1.91, O73 1.99, I113 2.79", "O101": "Ti92 1.71", "C109": "F110 1.30, F112 1.31, F111 1.34", "I113": "Ti91 2.79"}, "bader_charges_e": {"Ti91": 2.22, "O101": -0.92, "C109": 2.18, "I113": -0.26, "sum over the atoms from the gas": -0.05}, "gap_eV": {"r²SCAN+rVV10": 1.97, "HSE06-D3(BJ)": 2.72}, "dipole_e_Å": -0.15, "other_bonds_since_the_reactants": "Ti91–O101 parted"}, {"state": "the path's end", "is": "a minimum", "energy_eV": -2.71, "lengths_Å": {"I113–C109": 3.86, "Ti91–I113": 2.61, "O101–C109": 1.28}, "stiff_vibrations_per_cm": [1362], "bonded_neighbours_Å": {"Ti91": "O100 1.75, O82 1.92, O88 1.93, O73 2.05, I113 2.61", "O101": "C109 1.28, Ti92 1.92", "C109": "O101 1.28, F111 1.33, F110 1.34, F112 1.46", "I113": "Ti91 2.61"}, "bader_charges_e": {"Ti91": 2.18, "O101": -1.26, "C109": 2.52, "I113": -0.47, "sum over the atoms from the gas": 0.07}, "gap_eV": {"r²SCAN+rVV10": 1.78, "HSE06-D3(BJ)": 2.59}, "dipole_e_Å": -0.53, "other_bonds_since_the_reactants": "Ti95–F112 formed, and Ti91–O101 parted"}]}, "structures": {"about": "Positions in Å of the reacting groups and the atoms that hold them, with the vacuum along +z. The minima and saddles are r²SCAN+rVV10's. The slab is periodic in its plane, so two bonded atoms may be printed a cell apart.", "the path's start": "O73 11.32 1.75 11.68; O82 13.20 2.00 13.24; O88 9.45 2.00 13.25; Ti91 11.33 1.75 13.63; Ti92 11.32 5.62 13.58; Ti95 15.10 5.56 13.59; O100 11.32 0.06 14.12; O101 11.32 3.97 14.10; C109 11.94 3.94 17.26; F110 10.82 4.60 17.02; F111 12.19 3.97 18.56; F112 12.93 4.53 16.62; I113 11.74 1.86 16.63", "the saddle": "O73 11.32 1.66 11.68; O82 13.13 2.01 13.27; O88 9.51 2.01 13.28; Ti91 11.32 1.54 13.66; Ti92 11.31 6.06 13.70; Ti95 15.08 5.58 13.58; O100 11.31 -0.11 14.17; O101 11.32 4.89 14.94; C109 12.06 4.98 16.82; F110 11.03 5.72 17.14; F111 12.51 4.43 17.95; F112 13.08 5.64 16.32; I113 11.43 2.34 16.33", "the path's end": "O73 11.31 1.69 11.66; O82 13.13 1.94 13.26; O88 9.48 1.93 13.23; Ti91 11.31 1.53 13.71; Ti92 11.33 6.07 13.71; Ti95 15.06 5.48 13.69; O100 11.32 -0.15 14.18; O101 11.87 5.62 15.49; C109 12.83 6.02 16.25; F110 12.93 7.35 16.40; F111 12.82 5.47 17.46; F112 14.14 5.64 15.74; I113 11.10 2.57 16.09"}, "run_times": ["search for the step's paths with the learned potential PET-MAD and D3(BJ) (113 atoms): 1,797 s on 16 vCPUs (Intel Xeon).", "starts for a second search with the learned potential PET-MAD and D3(BJ) (113 atoms): 645 s on 8 vCPUs (AMD EPYC).", "searches for saddles and their ends with a learned potential, and not DFT (113 atoms): 68 s on one shared H100.", "r²SCAN+rVV10 relaxation, with the learned potential PET-MAD choosing the steps, 12 runs (108 to 113 atoms): 126 to 546 s each on 16 vCPUs (AMD EPYC, AMD EPYC 9755, Intel Xeon, Intel Xeon 6975P-C, Intel Xeon Platinum 8124M).", "r²SCAN+rVV10 single point, with a search for lower electronic states, 15 runs (108 to 113 atoms): 286 to 999 s each on 16 vCPUs (AMD EPYC, AMD EPYC 9755, Intel Xeon, Intel Xeon 6975P-C, Intel Xeon Platinum 8375C, Intel Xeon Platinum 8488C).", "r²SCAN+rVV10 relaxation of a molecule in the DFT code, with the learned potential PET-MAD choosing the steps (5 atoms): 33 s on 8 vCPUs (Intel Xeon).", "r²SCAN+rVV10 single point of a molecule in the DFT code, with a search for lower electronic states (5 atoms): 36 s on 8 vCPUs (Intel Xeon).", "r²SCAN+rVV10 search for saddles and their ends in the DFT code, with the learned potential PET-MAD choosing the steps (113 atoms): 1,990 s on 16 vCPUs (AMD EPYC).", "rev-vdW-DF2 single point of a molecule in the DFT code, with a search for lower electronic states (5 atoms): 27 s on 8 vCPUs (AMD EPYC).", "RPBE single point of a molecule in the DFT code, with a search for lower electronic states (5 atoms): 19 s on 8 vCPUs (AMD EPYC).", "HSE06-D3(BJ) single point of a molecule in the DFT code, with a search for lower electronic states (5 atoms): 36 s on 8 vCPUs (AMD EPYC).", "ωB97M-V single point of a molecule in the DFT code, with a search for lower electronic states (5 atoms): 77 s on 8 vCPUs (AMD EPYC).", "rev-vdW-DF2 single point, with a search for lower electronic states (108 atoms): 222 s on 16 vCPUs (Intel Xeon).", "RPBE single point, with a search for lower electronic states (108 atoms): 99 s on 16 vCPUs (Intel Xeon).", "HSE06-D3(BJ) single point, with a search for lower electronic states (108 atoms): 35 s on one H100.", "ωB97M-V single point, with a search for lower electronic states (108 atoms): 85 s on one H100.", "rev-vdW-DF2 single points on 3 structures in the DFT code, with a search for lower electronic states (113 atoms): 442 s on 16 vCPUs (Intel Xeon).", "RPBE single points on 3 structures in the DFT code, with a search for lower electronic states (113 atoms): 1,472 s on 16 vCPUs (Intel Xeon).", "HSE06-D3(BJ) single points on 3 structures in the DFT code, with a search for lower electronic states (113 atoms): 4,653 s on 16 vCPUs (AMD EPYC).", "a run of the DFT code that needed more memory (113 atoms): 2,045 s on 16 vCPUs (Intel Xeon).", "ωB97M-V single points on 3 structures in the DFT code, with a search for lower electronic states (113 atoms): 358 s on one H100.", "r²SCAN+rVV10 force constants by finite differences in the DFT code, 4 runs (108 to 113 atoms): 757 to 4,645 s each on 16 vCPUs (AMD EPYC, Intel Xeon, Intel Xeon Platinum 8488C).", "r²SCAN+rVV10 force constants by finite differences in the DFT code (5 atoms): 164 s on 8 vCPUs (AMD EPYC)."]}